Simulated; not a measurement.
{"formula": "Lu2Mn12P7", "space_group": "P-6", "property": "Bader charges", "method": {"name": "r²SCAN, with Bader's analysis of the density", "program": "our DFT code", "known_error": "In our tests on over 100 crystals, our DFT code's and VASP's mean charges of an element differed by 0.01 e in the median, and by about 0.3 e at most, in perchlorates, where our DFT code's match a calculation with all the electrons."}, "notes": ["Sites are numbered by element in the order of the structure's list, and are given only where an element's atoms differ by 0.05 e or more.", "A Bader charge is not an oxidation state: in a salt it's usually smaller, and in an alloy it also counts how the atoms share the space.", "Our own script averages the atoms' charges, and gives any maximum of the density on a bond between two like atoms of a non-metal or metalloid to those atoms.", "Electrons between the atoms, as in an electride, count as an atom's unless the density has a maximum there.", "The remaining notes are on the crystal's structure and ground state.", "A non-collinear magnetic order, of which none was calculated, may be lower.", "r²SCAN can give a metal moments that are too large, or that the real one lacks, and can choose the wrong order.", "r²SCAN's large moments on Mn made several metals' volumes over 5% too large in our tests."], "caution": "The crystal's structure or ground state is in some doubt; see the notes after the results.", "values": {"mean_charges_e": {"Lu": 1.66, "Mn": 0.57, "P": -1.45}, "charges_of_unlike_sites_e": {"Mn1": 0.5, "Mn2": 0.5, "Mn3": 0.44, "Mn4": 0.83, "P1": -1.28, "P2": -1.47, "P3": -1.48}, "mean_basin_volumes_Å3": {"Lu": 13.6, "Mn": 11.3, "P": 18.0}}, "structure": {"cell": {"a": 9.584, "c": 3.628}, "sites": [["Lu", "1a", 0, 0, 0], ["Lu", "1d", "1/3", "2/3", 0.5], ["Mn", "3j", 0.0992, 0.3822, 0], ["Mn", "3j", 0.3908, 0.2187, 0], ["Mn", "3k", 0.0521, 0.7653, 0.5], ["Mn", "3k", 0.5337, 0.1034, 0.5], ["P", "1e", "2/3", "1/3", 0], ["P", "3j", 0.0859, 0.6206, 0], ["P", "3k", 0.2455, 0.0443, 0.5]], "relaxed_in": "r²SCAN", "starting_structure": "a calculated one from the Materials Project"}, "ground_state": {"method": "r²SCAN", "program": "our DFT code", "energy_above_hull_meV_per_atom": 3, "magnetic_order": "antiferromagnetic"}, "notes_on_the_results": {"notes": ["The remaining notes are on the crystal's structure and ground state.", "In its magnetic order, a distortion strains the crystal by up to 0.3% and shifts atoms by up to 0.04 Å, which is averaged out in the structure that is given."]}, "run_times": {"this_property": ["Our DFT code, r²SCAN single point with Bader charges (42 atoms, 252 k-points, spin-polarised): 37 min on 16 vCPUs (AMD EPYC)."]}}